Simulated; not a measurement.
{"formula": "Co3ZnAl2", "space_group": "P4/mmm", "property": "orbital make-up of the electronic states", "method": {"name": "r²SCAN, with Löwdin's projections of the states", "program": "our DFT code", "known_error": "In our tests on 61 crystals, our DFT code and VASP agreed within 0.05 eV on a centre and 1 point on a share nine times in ten, but another choice of orbitals often changes a share by 10 to 60% of itself, and typically moves a centre by 0.1 eV, or by 0.3 for an early metal's d and 0.7 for a metal's p."}, "notes": ["Our DFT code projects the states on free atoms' orbitals, made orthogonal by Löwdin's method, and our own script averages over energy, so counts and shares are approximate.", "A shell's centre is the mean energy of the middle 80% of its filled states, over all its element's atoms, and its marks are the means around their 10% and 90% points. Its count includes its share of the bonds, so a formally empty shell has one too.", "In our tests against measurement (in arXiv:1505.05245 and arXiv:2007.11150), r²SCAN put the d states of Zn and Cd 1.6 to 3.2 eV too high.", "Energies are from the Fermi level, and states are counted down to −12 eV, or −17 for Zn 3d and Al 3p. A shell may have gaps between its marks, so its centre is a mean and needn't be a level. Weight in a distant band can pull a mark far out, and the centre too.", "Densities of states are of both spins, and are converged to about 5%, except beside narrow peaks and in dips. Those at the Fermi level are averaged over about 0.1 eV, so beside a steep edge they take in its tail.", "The rest of the states lies in shells that aren't named, such as most elements' outer s, or in no orbital, as between the atoms. Most metals' empty p shells aren't projected on, so their neighbours' counts and shares take in part of that weight.", "The remaining notes are on the crystal's structure and ground state.", "r²SCAN puts the magnetic metals Cr, Fe and Co too low in energy beside many of their compounds, so one that has been made can seem unstable, most of all where that element is among its competing phases."], "caution": "The crystal's structure or ground state is in some doubt; see the notes after the results.", "values": {"filled_shells": {"Co 3d": {"electrons_per_atom": 8.1, "centre_eV": -1.69, "lower_mark_eV": -3.7, "upper_mark_eV": -0.6}, "Zn 3d": {"electrons_per_atom": 9.9, "centre_eV": -7.17, "lower_mark_eV": -7.6, "upper_mark_eV": -6.4}, "Al 3p": {"electrons_per_atom": 2.4, "centre_eV": -4.21, "lower_mark_eV": -8.1, "upper_mark_eV": -1.4}}, "states_at_the_fermi_level_per_eV_per_atom": 0.32, "mean_states_per_eV_per_atom_in_ranges_from_the_fermi_level": {"−1.5 to 0 eV": 1.45, "−0.3 to 0 eV": 0.41, "0 to 0.3 eV": 0.26, "0 to 1.5 eV": 0.44}, "shares_at_the_fermi_level_percent": {"Co 3d": 77, "Al 3p": 10, "Zn 3d": 1, "the rest": 12}, "states_at_the_fermi_level_per_eV_per_atom_of_its_element": {"Co 3d": 0.5, "Zn 3d": 0.021, "Al 3p": 0.095}}, "structure": {"cell": {"a": 2.825, "c": 8.576}, "sites": [["Co", "1a", 0, 0, 0], ["Co", "2g", 0, 0, 0.3296], ["Zn", "1d", 0.5, 0.5, 0.5], ["Al", "2h", 0.5, 0.5, 0.1674]], "relaxed_in": "r²SCAN", "starting_structure": "a calculated one from the Alexandria database"}, "ground_state": {"method": "r²SCAN", "program": "our DFT code", "energy_above_hull_meV_per_atom": 55, "magnetic_order": "antiferromagnetic"}, "notes_on_the_results": {"notes": ["Within 1.5 eV of the Fermi level the density of states, per eV and atom and averaged over about 0.1 eV, is highest (2.21) at −1.30 eV. It stays above half of that from −1.88 to −0.53 eV, which reaches beyond those 1.5 eV. Within 1.5 eV of the Fermi level it is lowest (0.24) at +0.25 eV.", "The remaining notes are on the crystal's structure and ground state.", "DFT often gives a metal weak moments that the real one lacks, so this one's may not be real."]}, "run_times": {"this_property": ["Our DFT code, r²SCAN single point with density of states (12 atoms, 9×9×9 k-mesh, 17×17×17 k-mesh for the density of states, spin-polarised): 52 s on 16 vCPUs (AMD EPYC)."]}}